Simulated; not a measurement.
{"formula": "Sr2CdBiAs", "space_group": "Cmc2_1", "property": "orbital make-up of the electronic states", "method": {"name": "r²SCAN+rVV10, with Löwdin's projections of the states", "program": "our DFT code", "known_error": "In our tests on 61 crystals, our DFT code and VASP agreed within 0.05 eV on a centre and 1 point on a share nine times in ten, but another choice of orbitals often changes a share by 10 to 60% of itself, and typically moves a centre by 0.1 eV, or by 0.3 for an early metal's d and 0.7 for a metal's p."}, "notes": ["Our DFT code projects the states on free atoms' orbitals, made orthogonal by Löwdin's method, and our own script averages over energy, so counts and shares are approximate.", "A shell's centre is the mean energy of the middle 80% of its filled states, over all its element's atoms, and its marks are the means around their 10% and 90% points. Its count includes its share of the bonds, so a formally empty shell has one too.", "In our tests against measurement (in arXiv:1505.05245 and arXiv:2007.11150), r²SCAN put the d states of Zn and Cd 1.6 to 3.2 eV too high.", "Energies are from the valence-band top, and states are counted down to −17 eV. A shell may have gaps between its marks, so its centre is a mean and needn't be a level. Weight in a distant band can pull a mark far out, and the centre too.", "The shares of the highest filled and the lowest empty state are means over any states that are degenerate with them. Those within 0.3 eV can differ, since a flatter band nearby can outweigh that state.", "The rest of the states lies in shells that aren't named, such as most elements' outer s, or in no orbital, as between the atoms. At the lowest empty state it is so large that the named shells are a poor description. Most metals' empty p shells aren't projected on, so their neighbours' counts and shares take in part of that weight.", "The empty d shell of Sr is projected on for the shares, and not for the counts.", "The d shell of Sr is wide enough to take in part of the neighbours' states, so its weight in the filled states can be too high.", "These states are calculated without spin–orbit coupling, which would split Bi 6p, and could mix or swap the make-up of the band edges.", "The remaining notes are on the crystal's structure and ground state.", "The ground state's two gaps alone don't show whether spin–orbit coupling has inverted the bands.", "Without spin–orbit coupling, the gap in r²SCAN+rVV10 of a compound of Pb, Bi or Po can be far wider than the real one, as it is in PbTe and Bi₂Te₃.", "With spin–orbit coupling a gap in r²SCAN+rVV10 is usually too narrow, unless the bands are inverted, so it needn't be nearer the real one than the gap without."], "values": {"filled_shells": {"Cd 4d": {"electrons_per_atom": 10.0, "centre_eV": -9.02, "lower_mark_eV": -9.4, "upper_mark_eV": -8.7}, "Bi 6s": {"electrons_per_atom": 1.8, "centre_eV": -10.6, "lower_mark_eV": -10.9, "upper_mark_eV": -8.0}, "Bi 6p": {"electrons_per_atom": 4.7, "centre_eV": -1.78, "lower_mark_eV": -3.7, "upper_mark_eV": -0.9}, "As 4s": {"electrons_per_atom": 1.8, "centre_eV": -10.3, "lower_mark_eV": -10.6, "upper_mark_eV": -7.8}, "As 4p": {"electrons_per_atom": 4.8, "centre_eV": -2.0, "lower_mark_eV": -3.8, "upper_mark_eV": -1.1}}, "shares_within_0.3_eV_of_the_valence_band_top_percent": {"Bi 6p": 55, "As 4p": 30, "Sr 4d": 10, "Cd 4d": 2, "the rest": 3}, "shares_within_0.3_eV_of_the_conduction_band_bottom_percent": {"Sr 4d": 38, "Bi 6p": 11, "Bi 6s": 10, "As 4p": 9, "As 4s": 3, "the rest": 29}, "shares_of_the_highest_filled_state_percent": {"Bi 6p": 63, "As 4p": 28, "Sr 4d": 4, "Cd 4d": 2, "the rest": 3}, "shares_of_the_lowest_empty_state_percent": {"Sr 4d": 21, "Bi 6s": 15, "Bi 6p": 8, "As 4p": 7, "As 4s": 6, "the rest": 42}}, "structure": {"cell": {"a": 4.638, "b": 18.202, "c": 7.381}, "sites": [["Sr", "4a", 0, 0.0215, 0], ["Sr", "4a", 0, 0.1891, 0.2953], ["Cd", "4a", 0, 0.4051, 0.1536], ["Bi", "4a", 0, 0.1769, 0.7741], ["As", "4a", 0, 0.4404, 0.7856]], "relaxed_in": "r²SCAN+rVV10", "starting_structure": "a calculated one, made by putting other elements into a structure from the Materials Project or the Crystallography Open Database and relaxing it with the learned potential PET-OMat"}, "ground_state": {"method": "r²SCAN+rVV10", "program": "our DFT code", "energy_above_hull_meV_per_atom": 12, "magnetic_order": "none"}, "run_times": {"this_property": ["Our DFT code, r²SCAN+rVV10 single point with density of states, 2 runs (10 atoms, 196 k-points, 1,352-point k-mesh for the density of states): 85 s to 1.8 min each on 16 vCPUs (Intel Xeon).", "Of these, the runs added for the analysis of the shells (methods run: r²SCAN+rVV10) used 28 vCPU-minutes.", "Of these, the runs added for the analysis of the band edges (methods run: r²SCAN+rVV10) used 23 vCPU-minutes.", "A calculation may also rest on runs that weren't added for it."]}}